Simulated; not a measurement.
{"property": "hyperfine couplings of a paramagnetic defect, as ESR and ENDOR would see them", "host": "silicon", "formula": "Si", "defect": "Au on a site of Si next to an interstitial Fe", "symbol": "Au_Si–Fe_i", "charge": -1, "spin_S": "2", "method": "Every coupling is calculated by DFT, and not measured, in the plane-wave PAW program VASP 6.6.1 (a patched build), with the tensors as in Szász, Hornos, Marsman and Gali (Phys. Rev. B 88, 075202). Each is under its method's name: the screened hybrid HSE06; DD-PBE0, an unscreened hybrid with a share of 1/ε∞ = 0.089 of exact exchange (with ε∞ from HSE06 in our DFT code); the meta-GGA r²SCAN; or the GGA PBEsol. With less exact exchange a trapped carrier tends to spread further. The cell has 216 sites, on r²SCAN's lattice from our DFT code, with the Γ point alone, a cutoff of 400 eV and the PAW files Au, Fe_pv and Si_GW. The starting structure and the spin came from an earlier search over sites, shapes and spins, in r²SCAN and HSE06 in our DFT code. HSE06 relaxed it at that spin, aiming at forces under 0.05 eV/Å. Each method was then made self-consistent at that one structure and spin, from HSE06's orbitals. To show the one k-point's error, which is probably smaller in the hybrids, PBEsol was also run on a 2×2×2 Monkhorst–Pack mesh. The contact term includes VASP's perturbative term for the core's polarisation at Au and Fe, which VASP finds with a GGA's potential in every method. It leaves out the frozen core's polarisation at Si. No quadrupole coupling is given for Au, as the field gradient there depends too much on the PAW file or on spin–orbit coupling. No zero-field splitting is given, since this method can't give one for spins on heavier atoms or on separate anions. The calculation is scalar-relativistic, with no spin–orbit coupling, and so has no g shift and no orbital term. It has no vibrations either. Nuclear spins, moments and abundances are from EasySpin's table, after Stone (IAEA INDC(NDS)-0658 and 0650).", "lab_check": "For transition-metal guests' own nuclei, the method missed its check against 28 measured couplings: HSE06's median error in a coupling's size was 39%, with 8 within 30%. DD-PBE0's was 39%, r²SCAN's 51% and PBEsol's 48%. Even the 16 d³ and d⁵ ions of V to Fe, which have little orbital moment, were all too small in size in HSE06, by 30 to 57%. The 5 d⁷ and d⁸ ions of Co, Ni and Cu, whose orbital term is left out, were all too large, by 15 to 216%. For nuclei other than transition-metal guests' own, the method passed its check against 73 measured couplings of 45 centres: HSE06's median error in a coupling's size was 7%, with 65 within 30%. DD-PBE0's was 7%, r²SCAN's 10% and PBEsol's 19%. HSE06's median error in 16 measured quadrupole couplings' sizes was 8%, and 58 of 71 centres had the point group of their source's model. Signs weren't checked, and many of the measured values were read from abstracts or from others' tables. Another 8 measured centres have no finished calculation.", "known_error": "In tests in HSE06 on a few centres, the largest coupling of the atom with the most spin changed by up to 7% in a cell twice as large (5 centres, in SiC, AlN, Si₃N₄ and HfO₂), by up to 3% with a higher cutoff and finer grids (9 centres), and by under 1% when relaxed further (10). In the first two of those tests, weaker couplings changed by up to 11% and 6%. All of those were at the Γ point. For five more centres in smaller cells of InGaZnO₄, In₂O₃ and ZnO, three of them at a mean-value point, the higher cutoff and finer grids changed none by over 4%. In narrower gaps the spin reaches further, and the errors are larger: for Se⁺ in Si, in PBEsol, 512 sites on a mesh changed the nearest Si's coupling by about 20%, and a weaker one by over a factor of two. Each PAW file was tested on a few small radicals or free ions, against all-electron X2C in PySCF in the same functional, with the coupling's operator by our own code. Each isotope below has VASP's error in a for the worst test with s-like spin, and for the worst with pure p or d spin, whose a comes from polarisation alone, where there was such a test. Those errors are percentages of the all-electron HSE06 value, and a positive one lies on the side away from zero. With p or d spin, much of r²SCAN's and PBEsol's difference from HSE06 in a is this error in the core's treatment, so b and the atoms' spins compare the functionals more fairly. The field gradients weren't tested in that way. Quadrupole couplings of B, Zn, Ga, Ge and In may be somewhat off. Searching 61 defects again, with three times the random moves, found a lower state at 7 of their 183 stable charges (4%).", "definitions": "Couplings are for H = S·A·I, with the state's whole spin S, and include the sign of the isotope's magnetic moment. The isotropic part a is the contact term. The axial part b is half of the dipolar principal value of largest size, so an axial tensor has a + 2b along its axis and a − b across it. At g = 2, 28.0 MHz splits a line by 1 mT. Vzz is the electric field gradient's principal value of largest size, and η is |Vxx − Vyy|/|Vzz|. In the methods other than HSE06, b and Vzz are from the principal values whose axes lie nearest to HSE06's. An atom's spin is the net spin, in electrons, of all the space that is nearer to it than to any other atom, so a vacancy's is shared among its neighbours. The parts by angular momentum are those within its PAW sphere, which misses much of a diffuse orbital and can take in some of a neighbour's. Places are in Å from the defect's middle. They and the axes are in the Cartesian frame of the primitive cell below. A small v is a vacancy.", "notes": ["Another state, with Sz = 1, was relaxed too, and in HSE06 lies 0.01 eV above this one, which is too close to tell which is the ground state. That one has opposed spins, and so is a mixture of spin states, whose own energies usually lie further apart.", "In PBEsol the spin on its main atom has another shape than in HSE06, so the electronic state there is probably another one.", "In PBEsol and PBEsol on the mesh a level is partly filled, or a filled one lies above an empty one, so there the state isn't a gapped ground state at this spin.", "Spin lies in the d shell of Fe. Except in high-spin d⁵ and octahedral d³, the missing orbital term can change its couplings by up to a factor of three, or even their sign."], "structure_in_HSE06": {"in_words": "One Au lies on a 4-fold site of Si, with 4 Si at 2.32 to 2.44 Å and 1 Fe at 2.53 Å. One Fe lies between the sites, with 9 Si at 2.41 to 2.88 Å and 1 Au at 2.53 Å. Those two atoms are 2.53 Å apart.", "atoms_as_element_x_y_z_spin": ["Au 0.81 -0.69 0.69 0.12", "Fe -0.81 0.69 -0.69 3.00", "Si 2.12 -2.04 2.04 0.00", "Si 2.07 0.77 -0.77 0.03", "Si -2.11 2.20 0.67 0.05", "Si -2.11 -0.67 -2.21 0.05", "Si -0.71 0.74 1.94 0.14", "Si -0.71 -1.94 -0.74 0.14", "Si 0.74 2.13 -2.13 0.03", "Si -3.43 0.76 -0.76 0.01", "Si -0.68 3.50 -0.75 -0.01", "Si -0.68 0.74 -3.50 -0.01"]}, "spin_on_all_atoms_by_element": {"HSE06": {"Au": 0.12, "Fe": 3.0, "Si": 0.89}, "DD-PBE0": {"Au": 0.15, "Fe": 2.64, "Si": 1.22}, "r²SCAN": {"Au": 0.14, "Fe": 2.69, "Si": 1.17}, "PBEsol": {"Au": 0.14, "Fe": 2.19, "Si": 1.67}, "PBEsol on the mesh": {"Au": 0.14, "Fe": 2.36, "Si": 1.49}}, "isotopes": {"⁵⁷Fe": {"I": "1/2", "γ/2π_MHz/T": 1.379, "natural_abundance_percent": 2.119, "tests_on_radicals": {"with pure d spin": {"all_electron_a_in_HSE06_MHz": -40.0, "VASP's_error_percent": {"HSE06": -3, "r²SCAN": 23, "PBEsol": 2}}}}, "¹⁹⁷Au": {"I": "3/2", "γ/2π_MHz/T": 0.741, "Q_barn": 0.547, "natural_abundance_percent": 100.0, "tests_on_radicals": {"with pure d spin": {"all_electron_a_in_HSE06_MHz": -179, "VASP's_error_percent": {"HSE06": -9, "PBEsol": 14}}, "with s-like spin": {"all_electron_a_in_HSE06_MHz": 2786, "VASP's_error_percent": {"HSE06": 5, "r²SCAN": 8, "PBEsol": 12}}, "VASP's_error_in_b_in_HSE06_percent": 25}}, "²⁹Si": {"I": "1/2", "γ/2π_MHz/T": -8.465, "natural_abundance_percent": 4.6832, "tests_on_radicals": {"with s-like spin": {"all_electron_a_in_HSE06_MHz": -416, "VASP's_error_percent": {"HSE06": 1, "r²SCAN": -5, "PBEsol": 2}}, "with pure p spin": {"all_electron_a_in_HSE06_MHz": -145, "VASP's_error_percent": {"HSE06": 3, "r²SCAN": -15, "PBEsol": 8}}, "VASP's_error_in_b_in_HSE06_percent": -1}}}, "about_the_shells": "No symmetry was imposed on the runs. The approximate point group has those of the crystal's operations that keep the nearby atoms within 0.07 Å (0.2 Å in a flexible network, if its bonds match), and the main spins and their couplings within 15%, in HSE06 or on a mesh if one was run. Spins and tensors are averaged over it, since the supercell and its k-point often have less symmetry than the defect. Where they split like nuclei by more than that, the group found is too low. A shell is the nuclei of one element that lie about as far from the defect's middle and whose principal values match within about 5% of the largest, by symmetry or by chance. Its values are their mean, and its place, neighbours and axis are those of one of them. Only the defect's own atoms, those with the most spin and the most strongly coupled are given, and none that lies nearly as close to the defect's image in the next cell. The values are for one frozen structure, whose spin can be gathered on fewer atoms than ESR finds. A real centre that hops or tunnels between like distortions shows their average, and one on another of the host's sites may differ.", "approximate_point_group": "Cs", "shells": [{"nucleus": "⁵⁷Fe", "count": 1, "role": "the defect's own and the one with the most spin in HSE06", "place_Å": "-0.81 0.69 -0.69", "neighbours": "9 Si at 2.41 to 2.88 Å and 1 Au at 2.53 Å", "spin_on_each_atom": {"HSE06": 2.996, "DD-PBE0": 2.637, "r²SCAN": 2.691, "PBEsol": 2.195, "PBEsol on the mesh": 2.364}, "spin_in_its_sphere_in_HSE06": {"s": 0.027, "p": 0.022, "d": 2.892}, "isotropic_a_MHz": {"HSE06": -6.15, "DD-PBE0": -2.13, "r²SCAN": 1.16, "PBEsol": 1.03, "PBEsol on the mesh": -1.18}, "core's_part_of_a_in_HSE06_MHz": -24.2, "axial_b_MHz": {"HSE06": 2.1, "DD-PBE0": 1.17, "r²SCAN": 1.04, "PBEsol": -0.09}, "principal_values_in_HSE06_MHz": [-9.35, -7.14, -1.96], "axis_of_b_in_HSE06": "0.76 -0.46 0.46"}, {"nucleus": "¹⁹⁷Au", "count": 1, "role": "the defect's own", "place_Å": "0.81 -0.69 0.69", "from_the_nearest_atom_with_the_most_spin_Å": 2.53, "neighbours": "4 Si at 2.32 to 2.44 Å and 1 Fe at 2.53 Å", "spin_on_each_atom": {"HSE06": 0.117, "DD-PBE0": 0.147, "r²SCAN": 0.142, "PBEsol": 0.138, "PBEsol on the mesh": 0.145}, "spin_in_its_sphere_in_HSE06": {"p": 0.048, "d": 0.022}, "isotropic_a_MHz": {"HSE06": -1.92, "DD-PBE0": 1.8, "r²SCAN": 1.36, "PBEsol": 7.1, "PBEsol on the mesh": 3.68}, "core's_part_of_a_in_HSE06_MHz": -0.59, "axial_b_MHz": {"HSE06": 2.48, "DD-PBE0": 1.88, "r²SCAN": 2.03, "PBEsol": 0.96, "PBEsol on the mesh": 1.22}, "principal_values_in_HSE06_MHz": [-6.24, 3.03, -2.56], "axis_of_b_in_HSE06": "0.00 0.71 0.71"}, {"nucleus": "²⁹Si", "count": 2, "place_Å": "-0.71 -1.94 -0.74", "from_the_nearest_atom_with_the_most_spin_Å": 2.63, "neighbours": "3 Si at 2.34 to 2.39 Å, 1 Au at 2.44 Å and 1 Fe at 2.63 Å", "spin_on_each_atom": {"HSE06": 0.139, "DD-PBE0": 0.148, "r²SCAN": 0.152, "PBEsol": 0.127, "PBEsol on the mesh": 0.131}, "spin_in_its_sphere_in_HSE06": {"s": 0.011, "p": 0.05, "d": 0.003}, "isotropic_a_MHz": {"HSE06": -22.6, "DD-PBE0": -18.0, "r²SCAN": -19.9, "PBEsol": -9.56, "PBEsol on the mesh": -16.9}, "axial_b_MHz": {"HSE06": -4.31, "DD-PBE0": -4.46, "r²SCAN": -4.67, "PBEsol": -3.77, "PBEsol on the mesh": -3.63}, "principal_values_in_HSE06_MHz": [-31.2, -18.7, -17.9], "axis_of_b_in_HSE06": "0.63 0.34 0.70"}, {"nucleus": "²⁹Si", "count": 2, "place_Å": "-3.48 3.53 2.01", "from_the_nearest_atom_with_the_most_spin_Å": 4.74, "neighbours": "4 Si at 2.33 to 2.36 Å", "spin_on_each_atom": {"HSE06": 0.041, "DD-PBE0": 0.047, "r²SCAN": 0.049, "PBEsol": 0.048, "PBEsol on the mesh": 0.048}, "spin_in_its_sphere_in_HSE06": {"s": 0.005, "p": 0.017, "d": 0.001}, "isotropic_a_MHz": {"HSE06": -10.2, "DD-PBE0": -11.2, "r²SCAN": -13.0, "PBEsol": -12.1, "PBEsol on the mesh": -11.9}, "axial_b_MHz": {"HSE06": -1.58, "DD-PBE0": -1.74, "r²SCAN": -1.82, "PBEsol": -1.63, "PBEsol on the mesh": -1.62}, "principal_values_in_HSE06_MHz": [-13.3, -8.71, -8.5], "axis_of_b_in_HSE06": "-0.57 0.57 0.59"}, {"nucleus": "²⁹Si", "count": 1, "place_Å": "2.07 0.77 -0.77", "from_the_nearest_atom_with_the_most_spin_Å": 2.88, "neighbours": "3 Si at 2.33 to 2.34 Å, 1 Au at 2.41 Å and 1 Fe at 2.88 Å", "spin_on_each_atom": {"HSE06": 0.033, "DD-PBE0": 0.062, "r²SCAN": 0.059, "PBEsol": 0.077, "PBEsol on the mesh": 0.08}, "spin_in_its_sphere_in_HSE06": {"s": 0.005, "p": 0.009, "d": 0.003}, "isotropic_a_MHz": {"HSE06": -11.4, "DD-PBE0": -14.0, "r²SCAN": -14.0, "PBEsol": -11.7, "PBEsol on the mesh": -17.5}, "axial_b_MHz": {"HSE06": -0.68, "DD-PBE0": -1.3, "r²SCAN": -1.26, "PBEsol": -1.5, "PBEsol on the mesh": -1.63}, "principal_values_in_HSE06_MHz": [-12.7, -11.0, -10.3], "axis_of_b_in_HSE06": "0.63 0.55 -0.55"}, {"nucleus": "²⁹Si", "count": 1, "place_Å": "0.74 2.13 -2.13", "from_the_nearest_atom_with_the_most_spin_Å": 2.57, "neighbours": "4 Si at 2.34 to 2.41 Å and 1 Fe at 2.57 Å", "spin_on_each_atom": {"HSE06": 0.026, "DD-PBE0": 0.04, "r²SCAN": 0.038, "PBEsol": 0.059, "PBEsol on the mesh": 0.054}, "spin_in_its_sphere_in_HSE06": {"s": 0.003, "p": 0.013, "d": -0.001}, "isotropic_a_MHz": {"HSE06": -6.4, "DD-PBE0": -5.76, "r²SCAN": -9.33, "PBEsol": -4.46, "PBEsol on the mesh": -5.53}, "axial_b_MHz": {"HSE06": 0.5, "DD-PBE0": 0.86, "r²SCAN": 1.0, "PBEsol": 1.09, "PBEsol on the mesh": 0.95}, "principal_values_in_HSE06_MHz": [-7.35, -6.44, -5.4]}, {"nucleus": "²⁹Si", "count": 2, "place_Å": "-2.11 2.20 0.67", "from_the_nearest_atom_with_the_most_spin_Å": 2.41, "neighbours": "4 Si at 2.33 to 2.43 Å and 1 Fe at 2.41 Å", "spin_on_each_atom": {"HSE06": 0.045, "DD-PBE0": 0.07, "r²SCAN": 0.066, "PBEsol": 0.089, "PBEsol on the mesh": 0.083}, "spin_in_its_sphere_in_HSE06": {"s": -0.002, "p": 0.012, "d": 0.005}, "isotropic_a_MHz": {"HSE06": 4.34, "DD-PBE0": 3.07, "r²SCAN": 0.64, "PBEsol": 1.14, "PBEsol on the mesh": 0.49}, "axial_b_MHz": {"HSE06": 1.36, "DD-PBE0": 1.45, "r²SCAN": 1.57, "PBEsol": 1.43, "PBEsol on the mesh": 1.33}, "principal_values_in_HSE06_MHz": [7.05, 3.64, 2.32], "axis_of_b_in_HSE06": "-0.57 0.67 0.47"}, {"nucleus": "²⁹Si", "count": 2, "place_Å": "-0.67 3.47 4.69", "from_the_nearest_atom_with_the_most_spin_Å": 6.05, "neighbours": "4 Si at 2.36 Å", "spin_on_each_atom": {"HSE06": 0.019, "DD-PBE0": 0.019, "r²SCAN": 0.02, "PBEsol": 0.016, "PBEsol on the mesh": 0.019}, "spin_in_its_sphere_in_HSE06": {"s": 0.002, "p": 0.007, "d": 0.001}, "isotropic_a_MHz": {"HSE06": -5.22, "DD-PBE0": -5.43, "r²SCAN": -6.01, "PBEsol": -6.58, "PBEsol on the mesh": -5.99}, "axial_b_MHz": {"HSE06": -0.6, "DD-PBE0": -0.6, "r²SCAN": -0.62, "PBEsol": -0.45, "PBEsol on the mesh": -0.5}, "principal_values_in_HSE06_MHz": [-6.42, -4.68, -4.57], "axis_of_b_in_HSE06": "-0.54 0.56 0.63"}], "agreement_between_methods": {"about": "Each is against HSE06. The overlap is 1 − Σ|s − s′|/Σ(|s| + |s′|) over all atoms, and is 1 where their spins are the same. The counts and the mean are over the shells above that have a principal value of 5 MHz or more in HSE06, and the mean is of the changes' sizes, in the principal value whose axis lies nearest to that of HSE06's largest.", "DD-PBE0": {"overlap_of_the_atoms'_spins": 0.91, "shells_with_the_same_sign_of_a": "7 of 8", "same_strongest_shell": true, "mean_change_in_the_largest_principal_value_percent": 26}, "r²SCAN": {"overlap_of_the_atoms'_spins": 0.92, "shells_with_the_same_sign_of_a": "6 of 8", "same_strongest_shell": true, "mean_change_in_the_largest_principal_value_percent": 41}, "PBEsol": {"overlap_of_the_atoms'_spins": 0.79, "shells_with_the_same_sign_of_a": "6 of 8", "same_strongest_shell": true, "mean_change_in_the_largest_principal_value_percent": 55}}, "host_crystal": {"space_group": "Fd-3m", "primitive_cell_Å": ["0.0000 2.7221 -2.7221", "-2.7221 -2.7221 0.0000", "0.0000 2.7221 2.7221"], "supercell_matrix": [[-3, -6, -3], [-3, 0, 3], [-3, 0, -3]], "nearest_image_Å": 16.3}, "run_times": ["a rough start in PBEsol or PBEsol+U, an HSE06 relaxation, and the couplings in HSE06 and then in the three other methods, and in PBEsol on a mesh, in VASP (217 atoms): 9,464 s on 32 vCPUs (Intel Xeon).", "a rough start in PBEsol or PBEsol+U and an HSE06 relaxation of the other state, in VASP (217 atoms): 12,085 s on 32 vCPUs (AMD EPYC)."]}